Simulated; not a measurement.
{"formula": "K2GaTiCl6", "space_group": "P-1", "property": "magnetic ground state among collinear orders", "method": {"name": "r²SCAN+U+rVV10 (U = 1.4 eV on Ti)", "program": "dft", "known_error": "On oxides and halides with a U in our tests, it told rightly whether a magnet has a net moment or is an antiferromagnet in 158 of 184, missed measured ordered moments by 0.3 μB on average, and gave an order to 10 of 11 that really have none. Its competing phases and elements may have used any of our builds. Put on one zero, their energies agreed within 0.13 meV per atom in nine of ten, but about one magnetic run in fifty ended in another state."}, "notes": ["The moments are spins alone, and a site's is that within a sphere whose radius is about 0.4 of its atom's shortest bond.", "In our tests on five chlorides and bromides, the gap in r²SCAN with a U was up to 1.5 eV too narrow.", "A U can give moments to a compound with one d electron that really has none, as it does the metal SrVO₃, and VO₂, whose ions really pair.", "With a U, an order of the d orbitals can distort a crystal far more than it really does."], "caution": "Some of these results are doubtful; see the notes after them.", "structure": {"cell": {"a": 6.867, "b": 7.079, "c": 7.376, "alpha": 62.87, "beta": 62.95, "gamma": 63.49}, "sites": [["K", "2i", 0.2594, 0.2284, 0.2679], ["Ga", "1a", 0, 0, 0], ["Ti", "1h", 0.5, 0.5, 0.5], ["Cl", "2i", 0.1774, 0.3585, 0.6722], ["Cl", "2i", 0.2721, 0.7951, 0.6697], ["Cl", "2i", 0.3685, 0.7489, 0.1868]], "relaxed_in": "r²SCAN+U+rVV10 (U = 1.4 eV on Ti)", "starting_structure": "a calculated one from the Alexandria database"}, "values": {"magnetic_order": "antiferromagnetic", "kind_of_order_is_decided_in_this_method": false, "net_moment_μB_per_formula_unit": 0.0, "site_moments_μB": {"Ti": [0.84, -0.84]}, "list_of_orders": [{"order": "the ground state's order (spins opposed in all of the Ti–Ti pairs at 6.87 Å, none at 7.08 Å, all at 7.34 Å and none at 7.38 Å)", "energy_meV_per_magnetic_atom": -0.3}, {"order": "spins opposed in none of the Ti–Ti pairs at 6.87 Å, all at 7.08 Å, all at 7.34 Å and none at 7.38 Å", "energy_meV_per_magnetic_atom": -0.3}, {"order": "spins opposed in none of the Ti–Ti pairs at 6.87 Å, none at 7.08 Å, none at 7.34 Å and all at 7.38 Å", "energy_meV_per_magnetic_atom": -0.3}, {"order": "spins opposed in all of the Ti–Ti pairs at 6.87 Å, none at 7.08 Å, all at 7.34 Å and all at 7.38 Å", "energy_meV_per_magnetic_atom": -0.3}, {"order": "parallel spins", "energy_meV_per_magnetic_atom": 0}]}, "ground_state": {"method": "r²SCAN+U+rVV10", "program": "dft", "energy_above_hull_meV_per_atom": 70}, "notes_on_the_results": {"notes": ["By their coarse meshes of k-points, the list's energies can be several meV off.", "The lowest orders that were compared lie within 1 meV per magnetic atom of each other, so in this method the crystal would order only below about 10 K, if at all, unless other pairs of spins couple more strongly.", "The crystal's relaxation began in space group R-3 with 10 atoms in the primitive cell, and didn't keep that symmetry.", "The magnetic order is undecided, since the lowest states are too close to rank with confidence. One of them has a net moment of 1.0 μB per formula unit, and the values are for another. Spins are opposed in all of the Ti–Ti pairs at 6.87 Å and in none at 7.08 Å. The spins form alternating (100) layers, 5.8 Å apart. With its spins parallel, the net moment is 1.00 μB per formula unit, which counts the spin outside the spheres too.", "This is the lowest state found from nine collinear starts. The list's distances and energies, per Ti, are from rougher runs with fewer k-points, on the structure relaxed from parallel spins. With the full k-points, and relaxed only where that promised a gain, this state lies 0.3 meV per Ti below parallel spins. Relaxing this order promised next to no gain, so its structure is the one to which the parallel start relaxed. The gap depends on the order: in r²SCAN+U+rVV10 and on the same k-points, another state, with a net moment of 1.0 μB per formula unit, has a gap that is 0.13 eV narrower. The list leaves out further states, from −0.2 up.", "The electrons with a U may settle in several states, and this is the lowest that a search found in this cell. The orbitals with a U have less symmetry than the starting structure, and the atoms were free to follow."]}}